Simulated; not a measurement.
{"formula": "MgCdSi2P4", "space_group": "I-4", "property": "point defect", "of": {"defect": "Si vacancy", "site": ["Si", "2d", 0, 0.5, 0.75]}, "method": {"name": "HSE06 supercell at one k-point, with the atoms held where r²SCAN left them after a search in PBEsol, and corrected for its size", "program": "VASP 6.6.1, with our DFT code for the band gap and the permittivities, and pydefect 0.10.1 for the correction", "known_error": "This sort of defect wasn't checked systematically, but donors' levels deeper than 0.1 eV were 0.3 eV from measured ones on average, and anion vacancies' 0.5 eV."}, "notes": ["At a charge of −2 or above, the vacancy's holes can bond the anions around it in many ways. So further starting structures brought those anions together, or moved one towards the empty site. The most promising new structures, if any, were also relaxed in r²SCAN, and count where it finds them clearly lower. A still lower one isn't ruled out.", "The remaining notes are on the crystal's structure and ground state.", "The gap in r²SCAN is typically 20 to 30% too narrow, by our tests."], "caution": "Some of these results are doubtful; see the notes after them.", "structure": {"cell": {"a": 5.702, "c": 10.355}, "sites": [["Mg", "2a", 0, 0, 0], ["Cd", "2c", 0, 0.5, 0.25], ["Si", "2b", 0, 0, 0.5], ["Si", "2d", 0, 0.5, 0.75], ["P", "8g", 0.2056, 0.253, 0.6231]], "relaxed_in": "r²SCAN", "starting_structure": "a calculated one from the Open Quantum Materials Database"}, "values": {"host_band_gap_eV": 2.11, "stable_charges": [2, 1, 0, -1], "further_charges_may_be_stable": true, "transition_levels": [{"charges": "+2/+1", "above_valence_band_eV": 0.91, "below_conduction_band_eV": 1.21}, {"charges": "+1/0", "above_valence_band_eV": 0.91, "below_conduction_band_eV": 1.2}, {"charges": "0/-1", "above_valence_band_eV": 2.1, "below_conduction_band_eV": 0.01}]}, "ground_state": {"method": "r²SCAN", "program": "our DFT code", "energy_above_hull_meV_per_atom": 0, "magnetic_order": "none"}, "notes_on_the_results": {"notes": ["Charges from +2 to −4 were calculated, in a supercell of 48 atoms whose images lie 10.4 Å apart. There, at one mean-value k-point, away from Γ, VASP relaxed 43 defect structures with PBEsol, and then, with r²SCAN, the best at each charge that the defect held. A relaxation stops, often at its first step in the second functional, once it is predicted to gain under 4 meV more in the first or 8 meV in the second, and that gain is counted. One that runs out of steps may have up to 50 meV left. The size correction (after Kumagai and Oba) uses a static permittivity of 10.9 to 11.1 by axis. Of two sites it is on the one that is lowest at a charge of −4, by 0.02 eV in PBEsol. Its other charges were started only there, and on another site its levels may differ.", "VASP then ran HSE06 on seven of the defect's structures and on the perfect cell, with the atoms held. Those are the states that were stable in r²SCAN or might become so, and the hybrid hasn't tested any other charge. The valence-band top is the perfect cell's highest level, moved by r²SCAN's step from its k-point to the true top, and the gap of 2.1 eV is HSE06's by our DFT code.", "As the Fermi level rises through the gap, the defect's charge goes from +2 to +1, then 0, then −1. (+2/+1) lies 0.91 eV above the valence-band top and 1.21 eV below the conduction-band bottom. (+1/0) lies 0.91 eV above the valence-band top and 1.20 eV below the conduction-band bottom. (0/−1) lies 2.10 eV above the valence-band top and 0.01 eV below the conduction-band bottom.", "Counting from the valence-band top, the study from r²SCAN's energies, in the same gap, has (+2/+1) at 0.85 eV; (+1/0) at 0.93 eV; (0/−3) at 2.02 eV.", "At a charge of −1, with one unpaired electron and 34% of the atoms' spin on one Cd, one P atom nearby moves 2.3 Å, into the empty site, and then has 3 P at 2.23 Å. At a charge of 0, one P atom nearby moves 2.3 Å, into the empty site, and then has 3 P at 2.23 Å. At a charge of +1, with one unpaired electron and 46% of the atoms' spin on one Si, one P atom nearby moves 2.2 Å, into the empty site, and then has 3 P at 2.23 Å. At a charge of +2, one P atom nearby moves 2.2 Å, into the empty site, and then has 3 P at 2.23 Å.", "At a charge of −1, 0, +1 and +2 it has in effect become P on Si's site beside a vacancy of P. No barrier to that change was calculated, so a plain vacancy may persist, with other levels. Only the nearest neighbours are listed, so longer bonds may be left out.", "The closed shell at a charge of −4 didn't come out stable, but may be, since in r²SCAN the size correction and the valence-band top's move to HSE06's come to over two thirds of its level's height.", "The charge +1 is stable by only 0.01 eV, which is within this method's error, so it may not be stable at all. The level (0/−1) lies so near the conduction-band bottom that the charge −1 may not be stable."]}, "run_times": {"this_property": ["Our DFT code, r²SCAN single point (8 atoms, 4×4×4 k-mesh): 4 s on 4 vCPUs (AMD EPYC 9R05).", "Our DFT code, HSE06 single point with band energies (8 atoms, 4×4×4 k-mesh, bands at 2 k-points): 31 s on 16 vCPUs (AMD EPYC).", "Our DFT code, r²SCAN single point with band energies (8 atoms, 5×5×5 k-mesh, bands at 4 k-points): 8 s on 4 vCPUs (Intel Xeon 6975P-C).", "Our DFT code, r²SCAN DFPT Γ-point phonons, permittivity and Born charges with their ground state (8 atoms, 5×5×5 k-mesh, further k-points of its own for the field's response): 2.2 min on 4 vCPUs (Intel Xeon Platinum 8488C).", "pydefect, finite-size charge corrections, 47 runs: 2 to 3 s each on 4 vCPUs, summing to 1.7 min.", "Its runs, timed or not, include those on the perfect crystal, and the semilocal search for the defect's structures."]}}